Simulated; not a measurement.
{"formula": "Ni2GaAl", "space_group": "P4/mmm", "property": "plasma frequency and Fermi velocity", "method": {"name": "r²SCAN", "program": "The DFT code and BoltzTraP2 26.3.1", "known_error": "In our tests on 28 metals, its plasma frequencies missed the measured ones by 13% in the median and were mostly too high, most of all in the magnets Fe and FeSn, at 1.7 and 2.6 times the measured."}, "notes": ["BoltzTraP2 interpolated the bands from 369 irreducible k-points. The sums over the Fermi surface are at 300 K, without spin–orbit coupling. The plasma frequency is Drude's, unscreened. All electrons are taken to have one mean free path λ, which isn't calculated. Correlations that make electrons heavier are left out."], "values": {"plasma_frequency_eV": 7.19, "rms_fermi_velocity_1e5_m_per_s": 7.7, "resistivity_times_mean_free_path_1e-16_ohm_m2": 7.46, "lowest_plasma_frequency_eV": 6.85, "highest_plasma_frequency_eV": 7.36, "resistivity_times_mean_free_path_along_best_axis_1e-16_ohm_m2": 7.28, "resistivity_times_mean_free_path_along_worst_axis_1e-16_ohm_m2": 7.84}, "structure": {"cell": {"a": 2.881, "c": 5.697}, "sites": [["Ni", "2g", 0, 0, 0.2508], ["Ga", "1c", 0.5, 0.5, 0], ["Al", "1d", 0.5, 0.5, 0.5]], "relaxed_in": "r²SCAN", "starting_structure": "a calculated one from the Alexandria database"}, "ground_state": {"method": "r²SCAN", "program": "dft", "energy_above_hull_meV_per_atom": 17, "magnetic_order": "none"}, "notes_on_the_results": {"notes": ["The plasma frequency is 7.36 eV in the ab plane and 6.85 along c, with a root mean square of 7.19. On their own k-mesh, these sums have 0.39 states per eV and atom at the Fermi level.", "The resistivity times λ is 7.28 × 10⁻¹⁶ Ω m² in the ab plane and 7.84 along c, with a harmonic mean of 7.46."]}, "run_times": {"this_property": ["r²SCAN single point with band energies, 3 runs (4 atoms, 968 k-points): from 7 s (bands at 160 k-points) to 10 s (bands at 320 k-points) on 4 vCPUs (AMD EPYC), summing to 24 s.", "BoltzTraP2, band interpolation and Boltzmann transport, 2 runs (4 atoms): 8 s (2 bands, 160 irreducible k-points) and 8 s (3 bands, 369 irreducible k-points) on 4 vCPUs (AMD EPYC).", "Together these used 2.7 vCPU-minutes."]}}